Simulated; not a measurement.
{"formula": "LaNi4Sb2", "space_group": "P4_2/mnm", "property": "Mössbauer parameters", "of": {"nucleus": "121Sb"}, "method": {"name": "r²SCAN", "program": "dft", "known_error": "In our tests its isomer shifts missed 16 measured ones by 0.5 mm/s on average, and its quadrupole couplings missed 83 measured ones of various elements, three of them Sb's, by 10% in the median."}, "notes": ["The parameters are for atoms at rest. Velocities are for the γ ray of 37.13 keV. The coupling is eQVzz, for the ground level's tabulated quadrupole moment Q of −543 mb (Stone, IAEA, INDC(NDS)-0833, 2021).", "The isomer shift is against InSb, from the density at the nucleus by a straight line that is fitted to the measured shifts of 16 sites. In our tests that line put InSb itself at +0.47 mm/s, and not at zero. How well it ranks similar crystals hasn't been tested.", "Spin–orbit coupling is left out, which can move the gradients at and beside Sb. In our tests it moved some heavy elements' by next to nothing, and Bi's in Bi₂Se₃ by over half.", "Where the asymmetry is near 1, the signs and Vzz's axis say little."], "values": {"sites": {"Sb": {"isomer_shift_mm_per_s": 2.0, "quadrupole_coupling_mm_per_s": 6.04, "Vzz_1e21_V_per_m2": 13.8, "asymmetry": 0.98}}}, "structure": {"cell": {"a": 7.786, "c": 3.959}, "sites": [["La", "2a", 0, 0, 0], ["Ni", "8i", 0.1375, 0.5834, 0], ["Sb", "4f", 0.2786, 0.2786, 0]], "relaxed_in": "r²SCAN", "starting_structure": "a guess, made by putting other elements into a structure that a learned potential had relaxed, and scaling its cell"}, "ground_state": {"method": "r²SCAN", "program": "dft", "energy_above_hull_meV_per_atom": 155, "magnetic_order": "none"}, "notes_on_the_results": {"notes": ["At Sb the asymmetry is so near 1 that the quadrupole coupling and Vzz have no sign.", "By Löwdin's projections, Sb's valence shell holds 1.53 s and 3.75 p electrons, of which the p orbital along the axis of Vzz holds 1.28 electrons, and the two across it 1.23 each on average. These counts move charge from anions to cations, so they compare only between sites with like neighbours, and to about 0.03 electron. In our tests an imbalance of under 0.2 electron followed the gradient poorly. In a few test crystals an s electron was worth about −19 mm/s of shift, and a p electron +1."]}, "run_times": {"this_property": ["r²SCAN single point with electric field gradients (14 atoms, 784 k-points): 20 s on 16 vCPUs (Intel Xeon).", "r²SCAN single point with electric field gradients (14 atoms, 400 k-points): 56 s on 4 vCPUs (Intel Xeon).", "r²SCAN single point (14 atoms, 400 k-points): 87 s on 4 vCPUs (Intel Xeon).", "Together these used 15 vCPU-minutes."]}}